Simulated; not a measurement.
{"formula": "K3NaTl2Cl6", "space_group": "C2/m", "property": "band gap", "method": {"name": "HSE06, without phonons or spin–orbit coupling, but for the values that name the coupling", "program": "dft", "known_error": "In our tests on ten halides of Tl or Pb, HSE06 without spin–orbit coupling missed the measured gap by 0.3 eV on average, either way."}, "notes": ["The change that spin–orbit coupling makes to the gap is from HSE06 made self-consistent with it.", "In our tests on five halides of Tl or Pb, HSE06's gap with the coupling was 0.4 to 1.0 eV narrower than the measured one.", "Coordinates of k are in the reciprocal axes of the conventional cell."], "structure": {"cell": {"a": 7.636, "b": 13.194, "c": 7.496, "beta": 109.92}, "sites": [["K", "2a", 0, 0, 0], ["K", "4g", 0, 0.3271, 0], ["Na", "2d", 0, 0.5, 0.5], ["Tl", "4h", 0, 0.1645, 0.5], ["Cl", "4i", 0.2742, 0, 0.7468], ["Cl", "8j", 0.2367, 0.3448, 0.7457]], "relaxed_in": "r²SCAN+rVV10", "starting_structure": "a calculated one from the Alexandria database"}, "values": {"band_gap_eV": 4.8, "gap_type": "indirect, but nearly direct", "valence_top_at": "zone-boundary point k = (0.5, 0.5, 0)", "conduction_bottom_at": "zone-boundary point k = (0, 0, 0.5)", "least_direct_gap_eV": 4.81, "least_direct_gap_at": "zone-boundary point k = (0, 0, 0.5)", "band_gap_with_spin_orbit_eV": 4.61, "least_direct_gap_with_spin_orbit_eV": 4.62}, "ground_state": {"method": "r²SCAN+rVV10", "program": "dft", "energy_above_hull_meV_per_atom": 32, "band_gap_eV": 4.18, "band_gap_with_spin_orbit_eV": 3.98, "magnetic_order": "none"}, "run_times": {"this_property": ["HSE06 single point with band energies, 2 runs (12 atoms): 16 s (18 k-points, bands at 1 k-point) and 31 s (20 k-points, bands at 4 k-points) on 16 vCPUs (Intel Xeon).", "HSE06+SOC single point with band energies (12 atoms, 18 k-points, bands at 1 k-point): 1.7 min on 16 vCPUs (Intel Xeon).", "Together these used 40 vCPU-minutes."]}}